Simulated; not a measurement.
{"formula": "Cd2SiF8", "space_group": "C2/m", "property": "band gap", "method": {"name": "HSE06, without phonons or spin–orbit coupling, but for the values that name the coupling", "program": "dft"}, "notes": ["HSE06's band edges were sought on its k-mesh, at points where the ground state's bands lie at or near their edges, and where its own levels pointed to a narrower gap. So a place that symmetry doesn't fix is usually taken from those bands, and is only rough.", "Coordinates of k are in the reciprocal axes of the conventional cell."], "values": {"band_gap_eV": 6.14, "gap_type": "indirect", "valence_top_at": "near k = (0.5, 0.4, −0.37)", "conduction_bottom_at": "Γ", "least_direct_gap_eV": 6.81, "least_direct_gap_at": "Γ", "band_gap_with_spin_orbit_eV": 6.13}, "structure": {"cell": {"a": 9.093, "b": 6.888, "c": 4.424, "beta": 98.04}, "sites": [["Cd", "4i", 0.3513, 0, 0.1964], ["Si", "2a", 0, 0, 0], ["F", "4i", 0.1207, 0, 0.3235], ["F", "4i", 0.4008, 0, 0.7118], ["F", "8j", 0.1074, 0.1726, 0.8635]], "relaxed_in": "r²SCAN", "starting_structure": "a calculated one from the Alexandria database"}, "ground_state": {"method": "r²SCAN", "program": "dft", "energy_above_hull_meV_per_atom": 48, "band_gap_eV": 4.75, "magnetic_order": "none"}, "notes_on_the_results": {"notes": ["The gap with spin–orbit coupling is HSE06's, less the 0.01 eV that the coupling takes from the gap in r²SCAN on this structure."], "on_the_method": {"known_error": "In our tests on 19 halides to which it gave over 6 eV, HSE06 was 2 eV narrower than the measured gap on average."}}, "run_times": {"this_property": ["HSE06 single point with band energies (11 atoms, 45 k-points, bands at 6 k-points): 6 s on 16 vCPUs (AMD EPYC).", "r²SCAN+SOC single point with band energies (11 atoms, 64 k-points, with a search for the band edges over many further k-points): 13 s on 16 vCPUs (Intel Xeon).", "Together these used 5.1 vCPU-minutes.", "Of these, the runs added for a study of the band edges with spin–orbit coupling (methods run: r²SCAN+SOC) used 3.5 vCPU-minutes.", "A calculation may also rest on runs that weren't added for it."]}}